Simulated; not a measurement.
{"formula": "La2MgCo", "space_group": "C2/m", "property": "surface energy and work function", "of": {"face": "(0 0 1)", "termination": "La, with Mg at 0.54 Å beneath it as cut"}, "method": {"name": "r²SCAN on a slab", "program": "dft", "known_error": "In our r²SCAN tests, work functions were 0.2 eV too low on average and up to 0.7 (37 faces of 16 crystals), and five elements' mean surface energies within 21% of measurement; compounds' are untested."}, "notes": ["The surface stress is rough: in our test on one face of a metal, it went from 0.8 to 1.9 N/m with the mesh and the thickness.", "The cut breaks 6.1 La–La (3.81 Å) and 3.0 Mg–Mg (3.29 Å) bonds per nm², for the two new faces together.", "The slab is bare and stoichiometric. A learned potential (PET-OMat) chose its cut and starting positions, from which r²SCAN relaxed it, with its middle held. A reconstruction may have been missed, and no other thickness was tried.", "The remaining notes are on the crystal's structure and ground state.", "r²SCAN puts the magnetic metals Cr, Fe and Co too low in energy beside many of their compounds, so one that has been made can seem unstable, most of all where that element is among its competing phases."], "caution": "The crystal's structure or ground state is in some doubt; see the notes after the results.", "structure": {"cell": {"a": 17.212, "b": 3.813, "c": 7.38, "beta": 113.1}, "sites": [["La", "4i", 0.137, 0, 0.1162], ["La", "4i", 0.1616, 0, 0.6527], ["Mg", "4i", 0.4892, 0, 0.2682], ["Co", "4i", 0.3144, 0, 0.0755]], "relaxed_in": "r²SCAN", "starting_structure": "a calculated one from the Alexandria database", "slab": {"atoms": 16, "thickness_A": 13.6, "surface_cell": {"a": 3.81, "b": 8.81, "gamma": 77.5}}}, "values": {"surface_energy_J_per_m2": 0.55, "work_function_eV": 2.86, "tensile_surface_stress_averaged_over_directions_N_per_m": -0.2, "outer_atoms_move_out_from_slab_middle_A": {"La": -0.11}}, "ground_state": {"method": "r²SCAN", "program": "dft", "energy_above_hull_meV_per_atom": 76, "magnetic_order": "none"}, "notes_on_the_results": {"notes": ["The remaining notes are on the crystal's structure and ground state.", "Started from a learned potential's guess instead, DFT relaxes the crystal into another form, with space group C2/m and 28.38 Å³ per atom, which is 24 meV per atom lower.", "Another structure of this formula, one from Alexandria in space group C2/m too, with much the same sites, lies 23 meV per atom below the crystal."]}, "run_times": {"this_property": ["The learned potential PET-OMat, first guess at the structure, which DFT may not use (8 atoms): 14 s on 4 vCPUs (AMD EPYC).", "The learned potential PET-OMat, screening and relaxations of candidate slabs, 3 runs (at most 112 atoms): from 19 s (1 face) to 3.5 min (15 faces) on 16 vCPUs, summing to 4.5 min.", "r²SCAN relaxation in a fixed cell, 5 runs (cell with vacuum): from 24 s (16 atoms, 40 k-points, 5 steps) to 2.1 min (32 atoms, 30 k-points, 6 steps) on 16 vCPUs (AMD EPYC), summing to 4.7 min.", "r²SCAN single point, 9 runs: from 29 s (16 atoms, 120 k-points, cell with vacuum) to 1.8 min (32 atoms, 60 k-points, cell with vacuum) on 16 vCPUs, summing to 7.9 min.", "Together these used 4.6 vCPU-hours.", "These runs were for 5 cuts of its faces together."]}}